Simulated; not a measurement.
{"formula": "CsBC4N4", "space_group": "I4_1/a", "property": "effective masses", "method": {"name": "r²SCAN without spin–orbit coupling or phonons, as the bare bands' conductivity masses, averaged over each edge's carriers at 300 K", "program": "The DFT code and BoltzTraP2 26.3.1"}, "notes": ["A carrier's mass is the harmonic mean over directions.", "The distance to the next band is the least at one k-point, among the states within 0.1 eV of the edge.", "Values are capped at 50 mₑ. A heavier mass is only rough, and the interpolation's noise can make it far too light.", "Coordinates of k are in the reciprocal axes of the conventional cell.", "The remaining notes are on the crystal's structure and ground state.", "The gap in r²SCAN is typically 20 to 30% too narrow, by our tests."], "caution": "Some of these results are doubtful; see the notes after them.", "structure": {"origin_choice": 2, "cell": {"a": 7.343, "c": 15.198}, "sites": [["Cs", "4a", 0, 0.25, 0.125], ["B", "4b", 0, 0.25, 0.625], ["C", "16f", 0.1082, 0.109, 0.6843], ["N", "16f", 0.1887, 0.0052, 0.726]], "relaxed_in": "r²SCAN", "starting_structure": "a measured one from the Crystallography Open Database"}, "values": {"electron_mass_mₑ": 15, "electron_masses_by_direction_mₑ": {"in the ab plane": 11, "along c": "over 50"}, "electron_density_of_states_mass_mₑ": 16, "effective_density_of_conduction_states_at_300_K_per_cm3": 1.7e+21, "conduction_bottom_at": "near k = (0.01, 0.49, 0)", "distance_to_the_next_conduction_band_eV": 0.0, "hole_mass_mₑ": 14, "hole_masses_by_direction_mₑ": {"in the ab plane": 12, "along c": 21}, "hole_density_of_states_mass_mₑ": 14, "effective_density_of_valence_states_at_300_K_per_cm3": 1.3e+21, "valence_top_at": "zone-boundary point k = (0, 0, 1)", "distance_to_the_next_valence_band_eV": 0.0}, "ground_state": {"method": "r²SCAN", "program": "dft", "energy_above_hull_meV_per_atom": 385, "magnetic_order": "none"}, "notes_on_the_results": {"notes": ["Electrons, whose edge lies at a point near k = (0.01, 0.49, 0): 10.9 mₑ in the ab plane and 92 along c, with a harmonic mean of 15.4. Their density-of-states mass, with all bands and valleys, is 16.4 mₑ. At the edge's own wavevector, the next band lies 0.09 eV higher. Among the states within 0.1 eV of the edge, that vertical distance falls to zero.", "Two bands meet at the valence top, to within 5 meV."], "on_the_method": {"known_error": "We have no test on bands as narrow as its electrons' and holes', whose masses depend strongly on the functional, and whose real carriers often hop as small polarons."}}, "run_times": {"this_property": ["r²SCAN single point with band energies, 5 runs (20 atoms, 3×3×3 k-mesh): from 6 s (bands at 24 k-points) to 21 s (bands at 320 k-points) on 16 vCPUs (AMD EPYC), summing to 63 s.", "r²SCAN single point with band energies (20 atoms, 3×3×3 k-mesh, bands at 1 k-point): 8 s on 4 vCPUs (AMD EPYC).", "BoltzTraP2, band interpolation and Boltzmann transport (20 atoms, 17 bands, 180 irreducible k-points): 6 s on 4 vCPUs (AMD EPYC).", "Together these used 18 vCPU-minutes."]}}